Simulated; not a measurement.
{"formula": "Hf2TiGa2", "space_group": "P4/mbm", "property": "magnetic moments under pressure", "method": {"name": "r²SCAN, from cells of slightly less and more volume with the shape and atoms relaxed, at 0 K", "program": "dft", "known_error": "In our tests of r²SCAN on three strongly magnetic metals, the net moment's fall with pressure was within 12% of the measured one in two of them, but three times too small in YFe₂, and in 29 crystals whose d ln m/d ln V was 1 or more, another meta-GGA found no magnetic order in half, and typically differed by a factor of two in the rest."}, "notes": ["The values leave out spin–orbit coupling.", "The remaining notes are on the crystal's structure and ground state.", "r²SCAN can give a metal moments that are too large, or that the real one lacks, and can choose the wrong order."], "values": {"log_moment_slope_with_log_volume": 0.83, "hydrostatic_bulk_modulus_GPa": 127}, "structure": {"cell": {"a": 7.008, "c": 3.748}, "sites": [["Hf", "4g", 0.177, 0.677, 0], ["Ti", "2b", 0, 0, 0.5], ["Ga", "4h", 0.375, 0.875, 0.5]], "relaxed_in": "r²SCAN", "starting_structure": "a calculated one from the Alexandria database"}, "ground_state": {"method": "r²SCAN", "program": "dft", "energy_above_hull_meV_per_atom": 32, "magnetic_order": "antiferromagnetic"}, "notes_on_the_results": {"notes": ["With 2% less and more volume (steps of 0.02 in ln V), and the shape and atoms relaxed, in the same magnetic order, the pressure changes by +2.65 and −2.44 GPa, which is a bulk modulus of 127 GPa. Each 1% of volume changes a by 0.31% and c by 0.37%.", "The integral of the spin density's size, which is 0.48 μB per atom, changes by −1.68% when squeezed and by +1.64% when stretched, so d ln m/d ln V is 0.83."]}, "run_times": {"this_property": ["r²SCAN relaxation in a fixed cell, 7 runs (20 atoms, 250 k-points, spin-polarised): from 50 s (1 step) to 81 s (2 steps) on 16 vCPUs (Intel Xeon), summing to 8.3 min."]}}